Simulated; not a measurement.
{"formula": "Li2Fe2Mo3O12", "space_group": "Pbcn", "property": "effective masses", "method": {"name": "r²SCAN+U without spin–orbit coupling or phonons, as the bare bands' conductivity masses, averaged over each edge's carriers at 300 K", "program": "The DFT code and BoltzTraP2 26.3.1"}, "notes": ["A carrier's mass is the harmonic mean over directions.", "The distance to the next band is the least at one k-point, among the states within 0.1 eV of the edge.", "The moments are held in their order, which a real crystal may have lost at 300 K. Another order, even of nearly the same energy, can halve or double a heavy mass.", "Values are capped at 50 mₑ. A heavier mass is only rough, and the interpolation's noise can make it far too light.", "These masses can depend strongly on the U, and with the same U two codes differed by a quarter in one of our tests. Real carriers in such a crystal may hop as small polarons, which are left out.", "Coordinates of k are in the reciprocal axes of the conventional cell.", "The remaining notes are on the crystal's structure and ground state.", "In our tests on oxides, the gap in r²SCAN with a U missed measured ones by 0.5 eV on average, and was about as often too wide as too narrow.", "r²SCAN+U can choose the wrong magnetic order, or give one to a crystal that really has none."], "caution": "Some of these results are doubtful; see the notes after them.", "values": {"electron_mass_mₑ": 11, "electron_masses_by_direction_mₑ": {"along b": 7.2, "along c": 14, "along a": 17}, "electron_density_of_states_mass_mₑ": 11, "effective_density_of_conduction_states_at_300_K_per_cm3": 8.6e+20, "conduction_bottom_at": "near k = (0.15, 0.36, 0)", "distance_to_the_next_conduction_band_of_its_spin_eV": 0.0, "hole_mass_mₑ": "over 50", "hole_masses_by_direction_mₑ": {"along b": 49, "along a": "over 50", "along c": "over 50"}, "hole_density_of_states_mass_mₑ": 23, "effective_density_of_valence_states_at_300_K_per_cm3": 2.8e+21, "valence_top_at": "Γ", "distance_to_the_next_valence_band_of_its_spin_eV": 0.0}, "structure": {"cell": {"a": 12.906, "b": 9.512, "c": 9.356}, "sites": [["Li", "8d", 0.1894, 0.2235, 0.2359], ["Fe", "8d", 0.1239, 0.253, 0.5373], ["Mo", "4c", 0, 0.4645, 0.25], ["Mo", "8d", 0.1428, 0.0947, 0.8997], ["O", "8d", 0.0133, 0.1363, 0.9295], ["O", "8d", 0.0639, 0.429, 0.6246], ["O", "8d", 0.0935, 0.3541, 0.3327], ["O", "8d", 0.164, 0.0914, 0.3949], ["O", "8d", 0.1811, 0.1699, 0.735], ["O", "8d", 0.2172, 0.1696, 0.04]], "relaxed_in": "r²SCAN+U (U = 2.5 eV on Fe and 2.7 eV on Mo)", "starting_structure": "a measured one from the Crystallography Open Database"}, "ground_state": {"method": "r²SCAN+U", "program": "dft", "energy_above_hull_meV_per_atom": 24, "magnetic_order": "antiferromagnetic"}, "notes_on_the_results": {"notes": ["Holes, whose edge lies at Γ: 49.1 mₑ along b, 1000 along a and 2400 along c, with a harmonic mean of 140. Their density-of-states mass, with all bands and valleys, is 23.3 mₑ. At the edge's own wavevector, the next band of its spin lies 0.01 eV lower. Among the states within 0.1 eV of the edge, that vertical distance falls to zero.", "A check of the slopes at some points suggests that the interpolation makes the electrons about 11% too heavy."], "on_the_method": {"known_error": "We have no test on magnets or on bands as narrow as its electrons' and holes', whose masses depend strongly on the functional and the U, and whose real carriers often hop as small polarons."}}, "run_times": {"this_property": ["r²SCAN+U single point with band energies, 8 runs (76 atoms, 36 k-points, spin-polarised): from 2.4 min (bands at 2 k-points) to 16 min (bands at 160 k-points) on 16 vCPUs (Intel Xeon), summing to 60 min.", "BoltzTraP2, band interpolation and Boltzmann transport (76 atoms, 44 bands, 169 irreducible k-points): 8 s on 4 vCPUs (Intel Xeon).", "Together these used 16 vCPU-hours."]}}